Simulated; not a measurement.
{"formula": "Co2C", "space_group": "Pnnm", "property": "electric field gradients and quadrupole couplings", "method": {"name": "r²SCAN", "program": "dft", "known_error": "In our tests on 74 crystals, none a known magnet or with a U, 83 quadrupole couplings lay typically 10% from the measured ones, but small ones can be far off, and in four salts with nearly degenerate d orbitals Fe's Mössbauer splittings were mostly 1.6 to 3 times too large."}, "notes": ["The gradients are for atoms at rest. Vzz is the tensor's principal value of largest size. A coupling is the size of eQVzz/h, for the isotope's tabulated quadrupole moment Q (Stone, IAEA, INDC(NDS)-0833, 2021).", "The gradients are those of the magnetic state, whose order, uneven filling of the orbitals or slight distortion can give a site a gradient or an asymmetry that the structure's symmetry forbids. Where it makes a site's atoms differ, the largest is given. An NQR line leaves out the hyperfine field of that order, which would split it.", "The remaining notes are on the crystal's structure and ground state.", "r²SCAN puts the magnetic metals Cr, Fe and Co too low in energy beside many of their compounds, so one that has been made can seem unstable, most of all where that element is among its competing phases.", "r²SCAN can give a metal moments that are too large, or that the real one lacks, and can choose the wrong order."], "caution": "Some of these results are doubtful; see the notes after them.", "values": {"sites": {"Co": {"Vzz_1e21_V_per_m2": -0.99, "asymmetry": 0.48, "Vzz_axis": "at 70° to its shortest bond (to C)", "isotope": "59Co", "quadrupole_coupling_size_MHz": 10.0, "highest_NQR_line_MHz": 2.09}, "C": {"Vzz_1e21_V_per_m2": 0.77, "asymmetry": 0.79}}}, "structure": {"cell": {"a": 4.293, "b": 4.41, "c": 2.855}, "sites": [["Co", "4g", 0.2591, 0.3469, 0], ["C", "2a", 0, 0, 0]], "relaxed_in": "r²SCAN", "starting_structure": "a measured one from the Crystallography Open Database"}, "ground_state": {"method": "r²SCAN", "program": "dft", "energy_above_hull_meV_per_atom": 251, "magnetic_order": "antiferromagnetic"}, "notes_on_the_results": {"notes": ["By Löwdin's projections, Co's d orbitals hold 7.82 electrons, and dxy + dx²−y² − (dxz + dyz)/2 − dz² is −0.22, with z along the axis of Vzz. These counts move charge from anions to cations, so they compare only between sites with like neighbours, and to about 0.03 electron. A positive imbalance makes Vzz more positive, but uneven p orbitals, which aren't counted, often outweigh it.", "At C, a coarser mesh of k-points may change the gradient by up to a quarter, or by 0.04 × 10²¹ V/m² where it is small."]}, "run_times": {"this_property": ["r²SCAN single point with electric field gradients, 2 runs (6 atoms, spin-polarised): 87 s (3,366 k-points) and 1.8 min (7,098 k-points) on 16 vCPUs (AMD EPYC).", "r²SCAN single point (6 atoms, 1,536 k-points, spin-polarised): 2.4 min on 4 vCPUs (AMD EPYC).", "Together these used 62 vCPU-minutes."]}}